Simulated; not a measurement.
{"series": "Core levels after adsorption of EtSH on the bare nonpolar faces of hexagonal semiconductors", "what_changes": "the compound", "about": "These values are gathered from the members' own records, and the series may have further members that aren't given here. A pair of members is compared in the methods that have both. The methods disagree on it if two put it in opposite orders, each by more than any stated margin, and it's otherwise too close to tell if one is within that margin. Signs are counted likewise. A percentage is null where the mean size is within the margin. Agreement between methods doesn't show that they're right.", "quantities": [{"quantity": "S 2p3/2 binding energy from the clean face's vacuum level, in eV", "methods_and_checks": ["Plane-wave PAW DFT in VASP 6.6.1, as the difference of total energies with and without a core hole, corrected on a surface for the hole's periodic images. Each functional takes the same structure, which r²SCAN+rVV10 in our DFT code relaxed, mostly from a learned potential's proposal. Each element's binding energies are tied to one measured line, so the functionals' agreement on their size shows little, and it's their changes between members that test them. The runs have a frozen core, and on our test molecules r²SCAN's 2p shifts of Al, Si, P and S were on average 6 to 7% larger than all-electron PySCF's, by up to 0.6 eV, and some metals' were off by as large a share or more. A small shift whose initial- and final-state parts nearly cancel can be off by a larger one. A member with unlike atoms of an element gives the sort that its note names. Unless the quantity names an element, that atom can be of another element from one member to the next, as the one that binds comes first. Outside metals each face has its own zero, its vacuum level, so a change of binding energy between faces includes that of their potentials, and spectra wouldn't show it as it stands. Members can differ in their site and coverage, and their own records have the known errors."], "members": [{"member": "bare 4H-SiC(11-20)", "note": "2p3/2 of S in EtSH, bonded to H and C, and to Si of the surface; its sort is unchecked against measurements", "r²SCAN": 169.73, "HSE06": 169.82, "PBEsol": 169.64}, {"member": "bare AlN(10-10)", "note": "2p3/2 of S in EtSH, bonded to H and C, and to Al of the surface; its sort is unchecked against measurements", "r²SCAN": 169.41, "HSE06": 169.46, "PBEsol": 169.33}, {"member": "bare GaN(10-10)", "note": "2p3/2 of S in EtSH, bonded to H and C, and to Ga of the surface; its sort is unchecked against measurements", "r²SCAN": 169.43, "HSE06": 169.46, "PBEsol": 169.37}, {"member": "bare wurtzite ZnO(10-10)", "note": "2p3/2 of S in EtSH, bonded to H and C, and to Zn of the surface; its sort is unchecked against measurements", "r²SCAN": 169.57, "HSE06": 169.64, "PBEsol": 169.51}], "agreement": {"margin": 0.1, "all methods": {"on_each_member's_sign": {"agree": 4, "disagree": 0}, "on_each_pair's_order": {"agree": 5, "disagree": 0, "too_close_to_tell": 1}}, "HSE06 against r²SCAN": {"on_each_member's_sign": {"agree": 4, "disagree": 0}, "on_each_pair's_order": {"agree": 5, "disagree": 0, "too_close_to_tell": 1}, "mean_difference": 0.06, "mean_absolute_difference_as_percent_of_the_mean_size": 0.0, "mean_absolute_difference_in_changes_between_members_as_percent_of_their_mean_size": 18.2}, "PBEsol against r²SCAN": {"on_each_member's_sign": {"agree": 4, "disagree": 0}, "on_each_pair's_order": {"agree": 5, "disagree": 0, "too_close_to_tell": 1}, "mean_difference": -0.0725, "mean_absolute_difference_as_percent_of_the_mean_size": 0.0, "mean_absolute_difference_in_changes_between_members_as_percent_of_their_mean_size": 10.0}}}, {"quantity": "shift from free EtSH's S bonded to H and C, in eV", "methods_and_checks": ["Plane-wave PAW DFT in VASP 6.6.1, as the difference of total energies with and without a core hole, corrected on a surface for the hole's periodic images. Each functional takes the same structure, which r²SCAN+rVV10 in our DFT code relaxed, mostly from a learned potential's proposal. Each element's binding energies are tied to one measured line, so the functionals' agreement on their size shows little, and it's their changes between members that test them. The runs have a frozen core, and on our test molecules r²SCAN's 2p shifts of Al, Si, P and S were on average 6 to 7% larger than all-electron PySCF's, by up to 0.6 eV, and some metals' were off by as large a share or more. A small shift whose initial- and final-state parts nearly cancel can be off by a larger one. A member with unlike atoms of an element gives the sort that its note names. Unless the quantity names an element, that atom can be of another element from one member to the next, as the one that binds comes first. Outside metals each face has its own zero, its vacuum level, so a change of binding energy between faces includes that of their potentials, and spectra wouldn't show it as it stands. Members can differ in their site and coverage, and their own records have the known errors."], "members": [{"member": "bare 4H-SiC(11-20)", "note": "2p3/2 of S in EtSH, bonded to H and C, and to Si of the surface; counted from free EtSH's S bonded to H and C; its sort is unchecked against measurements", "r²SCAN": 0.56, "HSE06": 0.62, "PBEsol": 0.43}, {"member": "bare AlN(10-10)", "note": "2p3/2 of S in EtSH, bonded to H and C, and to Al of the surface; counted from free EtSH's S bonded to H and C; its sort is unchecked against measurements", "r²SCAN": 0.23, "HSE06": 0.26, "PBEsol": 0.12}, {"member": "bare GaN(10-10)", "note": "2p3/2 of S in EtSH, bonded to H and C, and to Ga of the surface; counted from free EtSH's S bonded to H and C; its sort is unchecked against measurements", "r²SCAN": 0.26, "HSE06": 0.27, "PBEsol": 0.15}, {"member": "bare wurtzite ZnO(10-10)", "note": "2p3/2 of S in EtSH, bonded to H and C, and to Zn of the surface; counted from free EtSH's S bonded to H and C; its sort is unchecked against measurements", "r²SCAN": 0.39, "HSE06": 0.45, "PBEsol": 0.29}], "agreement": {"margin": 0.1, "all methods": {"on_each_member's_sign": {"agree": 4, "disagree": 0}, "on_each_pair's_order": {"agree": 5, "disagree": 0, "too_close_to_tell": 1}}, "HSE06 against r²SCAN": {"on_each_member's_sign": {"agree": 4, "disagree": 0}, "on_each_pair's_order": {"agree": 5, "disagree": 0, "too_close_to_tell": 1}, "mean_difference": 0.04, "mean_absolute_difference_as_percent_of_the_mean_size": 11.1, "mean_absolute_difference_in_changes_between_members_as_percent_of_their_mean_size": 16.1}, "PBEsol against r²SCAN": {"on_each_member's_sign": {"agree": 4, "disagree": 0}, "on_each_pair's_order": {"agree": 5, "disagree": 0, "too_close_to_tell": 1}, "mean_difference": -0.113, "mean_absolute_difference_as_percent_of_the_mean_size": 31.3, "mean_absolute_difference_in_changes_between_members_as_percent_of_their_mean_size": 8.0}}}, {"quantity": "C 1s binding energy from the clean face's vacuum level, in eV", "methods_and_checks": ["Plane-wave PAW DFT in VASP 6.6.1, as the difference of total energies with and without a core hole, corrected on a surface for the hole's periodic images. Each functional takes the same structure, which r²SCAN+rVV10 in our DFT code relaxed, mostly from a learned potential's proposal. Each element's binding energies are tied to one measured line, so the functionals' agreement on their size shows little, and it's their changes between members that test them. The runs have a frozen core, and on our test molecules r²SCAN's 2p shifts of Al, Si, P and S were on average 6 to 7% larger than all-electron PySCF's, by up to 0.6 eV, and some metals' were off by as large a share or more. A small shift whose initial- and final-state parts nearly cancel can be off by a larger one. A member with unlike atoms of an element gives the sort that its note names. Unless the quantity names an element, that atom can be of another element from one member to the next, as the one that binds comes first. Outside metals each face has its own zero, its vacuum level, so a change of binding energy between faces includes that of their potentials, and spectra wouldn't show it as it stands. Members can differ in their site and coverage, and their own records have the known errors."], "members": [{"member": "bare 4H-SiC(11-20)", "note": "1s of C in EtSH, bonded to 2 H, C and S; its own record has a doubt; its sort is unchecked against measurements. Its energy was slow to settle, probably as electrons drifted into a level that the hole pulls down, so every functional's value may include some or all of that transfer.", "HSE06": 291.3, "PBEsol": 291.15}, {"member": "bare AlN(10-10)", "note": "1s of C in EtSH, bonded to 2 H, C and S; its sort is unchecked against measurements", "r²SCAN": 291.0, "HSE06": 291.09, "PBEsol": 290.93}, {"member": "bare GaN(10-10)", "note": "1s of C in EtSH, bonded to 2 H, C and S; its sort is unchecked against measurements", "r²SCAN": 291.1, "HSE06": 291.17, "PBEsol": 291.04}, {"member": "bare wurtzite ZnO(10-10)", "note": "1s of C in EtSH, bonded to 2 H, C and S; its sort is unchecked against measurements", "r²SCAN": 291.25, "HSE06": 291.34, "PBEsol": 291.18}]}, {"quantity": "shift from free EtSH's C bonded to 2 H, C and S, in eV", "methods_and_checks": ["Plane-wave PAW DFT in VASP 6.6.1, as the difference of total energies with and without a core hole, corrected on a surface for the hole's periodic images. Each functional takes the same structure, which r²SCAN+rVV10 in our DFT code relaxed, mostly from a learned potential's proposal. Each element's binding energies are tied to one measured line, so the functionals' agreement on their size shows little, and it's their changes between members that test them. The runs have a frozen core, and on our test molecules r²SCAN's 2p shifts of Al, Si, P and S were on average 6 to 7% larger than all-electron PySCF's, by up to 0.6 eV, and some metals' were off by as large a share or more. A small shift whose initial- and final-state parts nearly cancel can be off by a larger one. A member with unlike atoms of an element gives the sort that its note names. Unless the quantity names an element, that atom can be of another element from one member to the next, as the one that binds comes first. Outside metals each face has its own zero, its vacuum level, so a change of binding energy between faces includes that of their potentials, and spectra wouldn't show it as it stands. Members can differ in their site and coverage, and their own records have the known errors."], "members": [{"member": "bare 4H-SiC(11-20)", "note": "1s of C in EtSH, bonded to 2 H, C and S; counted from free EtSH's C bonded to 2 H, C and S; its own record has a doubt; its sort is unchecked against measurements. Its energy was slow to settle, probably as electrons drifted into a level that the hole pulls down, so every functional's value may include some or all of that transfer.", "HSE06": -0.25, "PBEsol": -0.43}, {"member": "bare AlN(10-10)", "note": "1s of C in EtSH, bonded to 2 H, C and S; counted from free EtSH's C bonded to 2 H, C and S; its sort is unchecked against measurements", "r²SCAN": -0.54, "HSE06": -0.47, "PBEsol": -0.65}, {"member": "bare GaN(10-10)", "note": "1s of C in EtSH, bonded to 2 H, C and S; counted from free EtSH's C bonded to 2 H, C and S; its sort is unchecked against measurements", "r²SCAN": -0.44, "HSE06": -0.39, "PBEsol": -0.54}, {"member": "bare wurtzite ZnO(10-10)", "note": "1s of C in EtSH, bonded to 2 H, C and S; counted from free EtSH's C bonded to 2 H, C and S; its sort is unchecked against measurements", "r²SCAN": -0.29, "HSE06": -0.22, "PBEsol": -0.4}]}, {"quantity": "shift from free EtSH's C bonded to 3 H and C, in eV", "methods_and_checks": ["Plane-wave PAW DFT in VASP 6.6.1, as the difference of total energies with and without a core hole, corrected on a surface for the hole's periodic images. Each functional takes the same structure, which r²SCAN+rVV10 in our DFT code relaxed, mostly from a learned potential's proposal. Each element's binding energies are tied to one measured line, so the functionals' agreement on their size shows little, and it's their changes between members that test them. The runs have a frozen core, and on our test molecules r²SCAN's 2p shifts of Al, Si, P and S were on average 6 to 7% larger than all-electron PySCF's, by up to 0.6 eV, and some metals' were off by as large a share or more. A small shift whose initial- and final-state parts nearly cancel can be off by a larger one. A member with unlike atoms of an element gives the sort that its note names. Unless the quantity names an element, that atom can be of another element from one member to the next, as the one that binds comes first. Outside metals each face has its own zero, its vacuum level, so a change of binding energy between faces includes that of their potentials, and spectra wouldn't show it as it stands. Members can differ in their site and coverage, and their own records have the known errors."], "members": [{"member": "bare 4H-SiC(11-20)", "note": "1s of C in EtSH, bonded to 3 H and C; counted from free EtSH's C bonded to 3 H and C; its sort is unchecked against measurements", "r²SCAN": -0.22, "HSE06": -0.21, "PBEsol": -0.31}, {"member": "bare AlN(10-10)", "note": "1s of C in EtSH, bonded to 3 H and C; counted from free EtSH's C bonded to 3 H and C; its sort is unchecked against measurements", "r²SCAN": -0.42, "HSE06": -0.41, "PBEsol": -0.5}, {"member": "bare GaN(10-10)", "note": "1s of C in EtSH, bonded to 3 H and C; counted from free EtSH's C bonded to 3 H and C; its sort is unchecked against measurements", "r²SCAN": -0.37, "HSE06": -0.37, "PBEsol": -0.45}, {"member": "bare wurtzite ZnO(10-10)", "note": "1s of C in EtSH, bonded to 3 H and C; counted from free EtSH's C bonded to 3 H and C; its sort is unchecked against measurements", "r²SCAN": -0.18, "HSE06": -0.12, "PBEsol": -0.3}], "agreement": {"margin": 0.1, "all methods": {"on_each_member's_sign": {"agree": 4, "disagree": 0}, "on_each_pair's_order": {"agree": 4, "disagree": 0, "too_close_to_tell": 2}}, "HSE06 against r²SCAN": {"on_each_member's_sign": {"agree": 4, "disagree": 0}, "on_each_pair's_order": {"agree": 4, "disagree": 0, "too_close_to_tell": 2}, "mean_difference": 0.02, "mean_absolute_difference_as_percent_of_the_mean_size": 6.7, "mean_absolute_difference_in_changes_between_members_as_percent_of_their_mean_size": 20.7}, "PBEsol against r²SCAN": {"on_each_member's_sign": {"agree": 4, "disagree": 0}, "on_each_pair's_order": {"agree": 4, "disagree": 0, "too_close_to_tell": 2}, "mean_difference": -0.0925, "mean_absolute_difference_as_percent_of_the_mean_size": 31.1, "mean_absolute_difference_in_changes_between_members_as_percent_of_their_mean_size": 14.9}}}, {"quantity": "shift from the substrate's own line, of a surface atom that the species has changed, in eV", "methods_and_checks": ["Plane-wave PAW DFT in VASP 6.6.1, as the difference of total energies with and without a core hole, corrected on a surface for the hole's periodic images. Each functional takes the same structure, which r²SCAN+rVV10 in our DFT code relaxed, mostly from a learned potential's proposal. Each element's binding energies are tied to one measured line, so the functionals' agreement on their size shows little, and it's their changes between members that test them. The runs have a frozen core, and on our test molecules r²SCAN's 2p shifts of Al, Si, P and S were on average 6 to 7% larger than all-electron PySCF's, by up to 0.6 eV, and some metals' were off by as large a share or more. A small shift whose initial- and final-state parts nearly cancel can be off by a larger one. A member with unlike atoms of an element gives the sort that its note names. Unless the quantity names an element, that atom can be of another element from one member to the next, as the one that binds comes first. Outside metals each face has its own zero, its vacuum level, so a change of binding energy between faces includes that of their potentials, and spectra wouldn't show it as it stands. Members can differ in their site and coverage, and their own records have the known errors."], "members": [{"member": "bare 4H-SiC(11-20)", "note": "2p3/2 of surface Si bonded to 3 C, and to S of the species; its sort is unchecked against measurements", "r²SCAN": 0.11, "HSE06": 0.16, "PBEsol": 0.09}, {"member": "bare AlN(10-10)", "note": "2p3/2 of surface Al bonded to 3 N, and to S of the species; its sort is unchecked against measurements", "r²SCAN": 0.4, "HSE06": 0.46, "PBEsol": 0.38}, {"member": "bare GaN(10-10)", "note": "2p3/2 of surface Ga bonded to 3 N, and to S of the species; its sort is unchecked against measurements", "r²SCAN": 0.38, "HSE06": 0.42, "PBEsol": 0.35}, {"member": "bare wurtzite ZnO(10-10)", "note": "2p3/2 of surface Zn bonded to 3 O, and to S of the species; its sort is unchecked against measurements", "r²SCAN": 0.34, "PBEsol": 0.36}]}]}